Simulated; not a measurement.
{"formula": "Y2Mg3In", "space_group": "Fmmm", "property": "orbital make-up of the electronic states", "method": {"name": "r²SCAN, with Löwdin's projections of the states", "program": "our DFT code", "known_error": "In our tests on 61 crystals, our DFT code and VASP agreed within 0.05 eV on a centre and 1 point on a share nine times in ten, but another choice of orbitals often changes a share by 10 to 60% of itself, and typically moves a centre by 0.1 eV, or by 0.3 for an early metal's d and 0.7 for a metal's p."}, "notes": ["Our DFT code projects the states on free atoms' orbitals, made orthogonal by Löwdin's method, and our own script averages over energy, so counts and shares are approximate.", "A shell's centre is the mean energy of the middle 80% of its filled states, over all its element's atoms, and its marks are the means around their 10% and 90% points. Its count includes its share of the bonds, so a formally empty shell has one too.", "Energies are from the Fermi level, and states are counted down to −17 eV. A shell may have gaps between its marks, so its centre is a mean and needn't be a level. Weight in a distant band can pull a mark far out, and the centre too.", "Densities of states are of both spins, and are converged to about 5%, except beside narrow peaks and in dips. Those at the Fermi level are averaged over about 0.1 eV, so beside a steep edge they take in its tail.", "The rest of the states lies in shells that aren't named, such as most elements' outer s, or in no orbital, as between the atoms. Most metals' empty p shells aren't projected on, so their neighbours' counts and shares take in part of that weight.", "The d shell of Y is wide enough to take in part of the neighbours' states, so its weight in the filled states and at the Fermi level can be too high.", "These states are calculated without spin–orbit coupling, which would split In 5p."], "caution": "The crystal's structure or ground state is in some doubt; see the notes after the results.", "values": {"filled_shells": {"Y 4d": {"electrons_per_atom": 2.4, "centre_eV": -1.29, "lower_mark_eV": -3.7, "upper_mark_eV": -0.2}, "In 5s": {"electrons_per_atom": 1.4, "centre_eV": -5.68, "lower_mark_eV": -6.8, "upper_mark_eV": -2.7}, "In 5p": {"electrons_per_atom": 3.2, "centre_eV": -1.84, "lower_mark_eV": -3.9, "upper_mark_eV": -0.4}}, "states_at_the_fermi_level_per_eV_per_atom": 0.68, "mean_states_per_eV_per_atom_in_ranges_from_the_fermi_level": {"−1.5 to 0 eV": 0.7, "−0.3 to 0 eV": 0.71, "0 to 0.3 eV": 0.7, "0 to 1.5 eV": 0.5}, "shares_at_the_fermi_level_percent": {"Y 4d": 63, "In 5p": 12, "the rest": 24}, "states_at_the_fermi_level_per_eV_per_atom_of_its_element": {"Y 4d": 1.3, "In 5s": 0.012, "In 5p": 0.49}}, "structure": {"cell": {"a": 7.023, "b": 10.118, "c": 17.474}, "sites": [["Y", "8f", 0.25, 0.25, 0.25], ["Y", "8g", 0.2491, 0, 0], ["Mg", "8i", 0, 0, 0.3325], ["Mg", "16m", 0, 0.2479, 0.0832], ["In", "8i", 0, 0, 0.1658]], "relaxed_in": "r²SCAN", "starting_structure": "a calculated one from the Alexandria database"}, "ground_state": {"method": "r²SCAN", "program": "our DFT code", "energy_above_hull_meV_per_atom": 52, "magnetic_order": "ferromagnetic"}, "notes_on_the_results": {"notes": ["Within 1.5 eV of the Fermi level the density of states, per eV and atom and averaged over about 0.1 eV, is highest (0.81) at −0.65 eV. It stays above half of that from −2.03 to +0.72 eV, which reaches beyond those 1.5 eV. Within 1.5 eV of the Fermi level it is lowest (0.36) at +0.85 eV.", "The remaining notes are on the crystal's structure and ground state.", "DFT often gives a metal weak moments that the real one lacks, so this one's may not be real."]}, "run_times": {"this_property": ["Our DFT code, r²SCAN single point with density of states (12 atoms, 7×7×7 k-mesh, 12×12×12 k-mesh for the density of states, spin-polarised): 1.9 min on 16 vCPUs (AMD EPYC)."]}}